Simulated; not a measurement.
{"subject": "Diffusion of one Ti adatom on Ru(0001) under 3% of biaxial compression", "series": ["Adatoms on Ru(0001) under 3% of biaxial compression, in which the adatom changes", "Ti adatoms on Ru(0001), under strain, in which the biaxial strain changes"], "substrate": "The cell has Ru₆₄ and one adatom, in 10.46 × 10.46 Å at 60°, and is 21.9 Å high. It was cut from the hcp crystal (a = 2.697 Å in r²SCAN+rVV10, and r²SCAN+rVV10's c/a of 1.577), with close-packed rows along x, and its lowest 32 atoms are held. The clean slab was relaxed in each semilocal method, also from one random shake, which found nothing lower by over 0.02 eV. No other reconstruction was tried, whatever the real face does.", "method": {"r²SCAN+rVV10": "Plane-wave PAW in the DFT code, with a cutoff of 450 eV (the middle of a smooth one), 3 × 3 k-points centred on Γ, Gaussian smearing of 0.15 eV extrapolated to zero, and a dipole correction. Sites and saddles were run without spin, unless a test of each found a lower magnetic state. Each site and saddle is converged to 0.03 eV/Å on DFT's own forces, and each saddle's DFT curvature along its path is negative or nearly zero, unless a doubt says otherwise. Forces had an SCF tolerance of 1e-6 eV an atom, which is looser than the default. Each energy had the default, and the program's search for lower electronic states.", "PBEsol": "Converged in the same way at its own lattice constant (-0.2%), with a cutoff of 420 eV. Its points began at r²SCAN+rVV10's, and it had no search of its own for other sites or paths.", "RPBE": "Converged in the same way at its own lattice constant (+1.4%), with a cutoff of 420 eV. Its points began at r²SCAN+rVV10's, and it had no search of its own for other sites or paths.", "search": "The learned potential PET-MAD-S v1.6.0 and then PET-OMAD-S v1.0.0, corrected to this case's 12 r²SCAN+rVV10 points, proposed the structures. From 6 unlike places it found 2 sites and traced 2 paths between sites, and 1 exchange with one surface atom, of which DFT followed the lowest if it came within about 0.6 eV of the hops. Every energy here is DFT's, but which sites a saddle joins, and the stability of each point in other directions, rest on that corrected potential. An exchange that DFT didn't follow can still end far below the adatom's lowest site.", "left_out": "The energies have no zero-point or thermal part, and no spin–orbit coupling. The cell is neutral, and the surface has no defects but those named."}, "known_errors": ["No measurement on a strained, capped, alloyed or partly covered metal was compared. Against 87 measured barriers on flat faces, mostly of metals, r²SCAN+rVV10's median error is 26% (0.08 eV), more often too high than too low, which misses our mark of 20%. Between cases that share an adatom or a substrate and differ by over 0.1 eV, it has the right order in 169 of 186 pairs, with a mean error of 47% of the mean difference. The measurements have errors too, and those of different laboratories sometimes differ severalfold. On the 67 that all three have, the median errors are 25% in r²SCAN+rVV10, 26% in PBEsol and 19% in RPBE.", "Against 26 measured adsorption energies of metal atoms, nearly all on metals, r²SCAN+rVV10's median error is 26% (0.53 eV; always guessing the measured median gives 15%), and it binds too strongly in 21. That misses our mark of 10%.", "A harder search from other starts, begun on another potential, was made for 24 random cases of this sort. It changed none of 31 barriers by over 0.03 eV, and 2 more had a value in only one of the searches. Rearranged structures are only met by chance, and it met one over 0.1 eV below the usual search's lowest in 1 of those cases. In one its lowest site was 1.6 eV (20%) higher.", "In 15 random cases on flat metals, two more layers with a finer k-mesh and more vacuum changed barriers by a mean of 0.01 eV (2% of their mean size) and at most 0.03 eV, and adsorption energies by a mean of 0.04 eV (1% or less of their mean size) and at most 0.14 eV. In 1 case the larger cell gave no barrier. In one more the two cells' lowest sites were unlike structures, 2.8 eV apart.", "In 11 random cases on flat metals, a wider cell changed barriers by a mean of 0.01 eV (3% of their mean size) and at most 0.07 eV, and adsorption energies by a mean of 0.04 eV (1% of their mean size) and at most 0.11 eV. In one more the two cells' lowest sites were unlike structures, 1.1 eV apart."], "meanings": "An adsorption energy is from the clean slab and the free atom, and is negative where the atom binds. A barrier for hopping is the highest saddle on the lowest route that was found from the adatom's lowest site to a copy of it, less that site's energy. A structure counts as rearranged, and not as a site, if an atom of the slab has left its place, or if the adatom lies over 2 Å below where it would touch the slab from above (by covalent radii).", "energies_eV": {"barrier for hopping, in the easiest direction": {"r²SCAN+rVV10": 0.37, "PBEsol": 0.361, "RPBE": 0.333}, "adsorption energy": {"r²SCAN+rVV10": -5.707, "PBEsol": -6.561, "RPBE": -5.467}}, "agreement_between_methods": ["The barrier for hopping spans 0.037 eV among these 3 methods, or 10% of their mean size.", "The adsorption energy spans 1.094 eV among these 3 methods, or 19% of their mean size.", "They agree on the sign of each energy that more than one of them gives."], "rates_per_second": {"about": "At 25, 100, 250 and 400 °C, for crossing one copy of that saddle from the site that its barrier counts from, by transition-state theory with no tunnelling or recrossing. Every method takes r²SCAN+rVV10's prefactors, which treat the adatom alone, on a held slab, as a quantum harmonic oscillator. The prefactors haven't been checked against measurements, and an error of 0.1 eV in a barrier changes a rate 49-fold at 25 °C and 5.6-fold at 400 °C.", "hopping, in the easiest direction": {"prefactor": "3.5e12, 3.5e12, 3.4e12, 3.4e12 (from vibrations of 3.5, 3.5 and 9.2 THz at the site, and 3.7 and 9.0 THz across the saddle)", "r²SCAN+rVV10": "1.9e6, 3.5e7, 9.4e8, 5.8e9", "PBEsol": "2.7e6, 4.6e7, 1.1e9, 6.8e9", "RPBE": "8.2e6, 1.1e8, 2.1e9, 1.1e10", "fastest_over_slowest": "4.2, 3.2, 2.3, 1.9"}}, "routes_in_r²SCAN+rVV10": {"barrier for hopping, in the easiest direction": "Routes of this height span the whole plane. On the corrected potential one of them has 2 moves, of 1.5 and 1.5 Å, and advances by (1.3, -2.3) Å."}, "sites_and_saddles_in_r²SCAN+rVV10": {"lowest site": {"place": "an hcp hollow (above an atom of the second layer)", "nearest_neighbours_A": "2 Ru at 2.36, 1 Ru at 2.37", "height_over_the_clean_slab's_outermost_atom_A": 1.82, "most_displaced_atom_of_the_slab": "Ru, by 0.09 Å", "adatom's_Bader_charge_e": 1.14, "adatom's_Hirshfeld_moment_muB": 0.0, "change_in_the_work_function_eV": -1.02, "atoms_around_the_adatom_A": "Ti 0.00 0.00 0.00; Ru 1.36 -0.79 -1.76; Ru 0.00 1.58 -1.76; Ru -1.37 -0.79 -1.76; Ru 2.61 1.51 -1.81; Ru 0.00 -3.02 -1.81; Ru -2.62 1.51 -1.81; Ru 0.00 0.00 -3.94"}, "saddle of the hop": {"energy_over_the_lowest_site_eV": 0.37, "place": "0.3 Å from a bridge", "nearest_neighbours_A": "2 Ru at 2.29, 1 Ru at 2.64", "height_over_the_clean_slab's_outermost_atom_A": 1.86, "most_displaced_atom_of_the_slab": "Ru, by 0.09 Å", "adatom's_Bader_charge_e": 1.14, "adatom's_Hirshfeld_moment_muB": 0.0, "change_in_the_work_function_eV": -1.05, "adatom's_rough_share_of_the_motion_along_the_path": 0.97, "atoms_around_the_adatom_A": "Ti 0.00 0.00 0.00; Ru -1.37 0.33 -1.80; Ru 1.37 0.33 -1.80; Ru 0.00 -1.96 -1.77; Ru 0.00 2.60 -1.82; Ru -2.62 -1.94 -1.85; Ru 2.62 -1.94 -1.85; Ru 0.00 1.08 -3.98; Ru -2.62 2.60 -1.86; Ru 2.62 2.60 -1.86"}, "other site 1": {"energy_over_the_lowest_site_eV": 0.349, "place": "an fcc hollow (above no atom of the second layer)", "nearest_neighbours_A": "1 Ru at 2.37, 2 Ru at 2.38", "height_over_the_clean_slab's_outermost_atom_A": 1.86, "most_displaced_atom_of_the_slab": "Ru, by 0.08 Å", "adatom's_Bader_charge_e": 1.15, "adatom's_Hirshfeld_moment_muB": 0.0, "change_in_the_work_function_eV": -1.04, "atoms_around_the_adatom_A": "Ti 0.00 0.00 0.00; Ru 1.34 0.77 -1.80; Ru -1.35 0.77 -1.79; Ru -0.01 -1.56 -1.79; Ru -0.01 3.02 -1.84; Ru 2.61 -1.52 -1.84; Ru -2.63 -1.52 -1.84"}}, "clean_surface": {"work_function_eV": {"r²SCAN+rVV10": 5.3, "PBEsol": 5.3, "RPBE": 4.97}, "top_layer's_d_band_centre_from_the_Fermi_level_eV": {"r²SCAN+rVV10": {"Ru": -1.7}}}, "free_atom": {"moment_muB": {"r²SCAN+rVV10": 4.0, "PBEsol": 4.0, "RPBE": 3.7}, "note": "Each is that method's lowest state, while the real atom has 2 unpaired electrons (by ASE's table)."}, "run_times": ["r²SCAN+rVV10 relaxation of a bulk metal in the DFT code (2 atoms): 12 s on 8 vCPUs (AMD EPYC).", "r²SCAN+rVV10 relaxation of a clean slab (64 atoms): 314 s on 16 vCPUs (AMD EPYC).", "search for sites and paths on the learned potential PET-MAD-S v1.6.0 (65 atoms): 141 s on 8 vCPUs (Intel Xeon).", "r²SCAN+rVV10 single points that steer the search in the DFT code, 3 runs (65 atoms): 12 to 15 s each on one H100.", "search for sites and paths on the learned potential PET-OMAD-S v1.0.0, corrected to the DFT points so far, 2 runs (65 atoms): 111 to 145 s each on 8 vCPUs (AMD EPYC).", "r²SCAN+rVV10 points that settle a minimum, and its search for lower states, in the DFT code, 2 runs (65 atoms): 37 s each on one H100.", "r²SCAN+rVV10 points that settle a saddle, and its search for lower states, in the DFT code (65 atoms): 38 s on one H100.", "r²SCAN+rVV10 single point of a clean slab, with the search for lower states, in the DFT code (64 atoms): 406 s on 16 vCPUs (AMD EPYC).", "r²SCAN+rVV10 states of a free atom in the DFT code (1 atoms): 146 s on 8 vCPUs (AMD EPYC).", "r²SCAN+rVV10 single points for the adatom's vibrations in the DFT code, 2 runs (65 atoms): 20 to 43 s each on one H100.", "PBEsol relaxation of a bulk metal in the DFT code (2 atoms): 8 s on 8 vCPUs (AMD EPYC).", "PBEsol relaxation of a clean slab, 2 runs (64 atoms): 22 to 298 s each on 16 vCPUs (AMD EPYC).", "PBEsol single point of a clean slab, with the search for lower states, in the DFT code (64 atoms): 291 s on 16 vCPUs (AMD EPYC).", "PBEsol states of a free atom in the DFT code (1 atoms): 24 s on 8 vCPUs (AMD EPYC).", "PBEsol points that settle a minimum, and its search for lower states, in the DFT code (65 atoms): 23 s on one H100.", "PBEsol points that settle a saddle, and its search for lower states, in the DFT code (65 atoms): 34 s on one H100.", "RPBE relaxation of a bulk metal in the DFT code (2 atoms): 8 s on 8 vCPUs (AMD EPYC).", "RPBE relaxation of a clean slab, 2 runs (64 atoms): 23 to 290 s each on 16 vCPUs (AMD EPYC).", "RPBE single point of a clean slab, with the search for lower states, in the DFT code (64 atoms): 247 s on 16 vCPUs (AMD EPYC).", "RPBE states of a free atom in the DFT code (1 atoms): 65 s on 8 vCPUs (AMD EPYC).", "RPBE points that settle a minimum, and its search for lower states, in the DFT code (65 atoms): 30 s on one H100.", "RPBE points that settle a saddle, and its search for lower states, in the DFT code (65 atoms): 26 s on one H100."]}